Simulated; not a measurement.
{"formula": "Sr2Pt3CuZn4", "space_group": "P-4m2", "property": "orbital make-up of the electronic states", "method": {"name": "r²SCAN, with Löwdin's projections of the states", "program": "our DFT code", "known_error": "In our tests on 61 crystals, our DFT code and VASP agreed within 0.05 eV on a centre and 1 point on a share nine times in ten, but another choice of orbitals often changes a share by 10 to 60% of itself, and typically moves a centre by 0.1 eV, or by 0.3 for an early metal's d and 0.7 for a metal's p."}, "notes": ["Our DFT code projects the states on free atoms' orbitals, made orthogonal by Löwdin's method, and our own script averages over energy, so counts and shares are approximate.", "A shell's centre is the mean energy of the middle 80% of its filled states, over all its element's atoms, and its marks are the means around their 10% and 90% points. Its count includes its share of the bonds, so a formally empty shell has one too.", "In our tests against measurement (in arXiv:1505.05245 and arXiv:2007.11150), r²SCAN put the d states of Zn and Cd 1.6 to 3.2 eV too high.", "Energies are from the Fermi level, and states are counted down to −12 eV, or −17 for Zn 3d. A shell may have gaps between its marks, so its centre is a mean and needn't be a level. Weight in a distant band can pull a mark far out, and the centre too.", "Densities of states are of both spins, and are converged to about 5%, except beside narrow peaks and in dips. Those at the Fermi level are averaged over about 0.1 eV, so beside a steep edge they take in its tail.", "The empty d shell of Sr is projected on for the shares, and not for the counts.", "The d shell of Sr is wide enough to take in part of the neighbours' states, so its weight at the Fermi level can be too high.", "These states are calculated without spin–orbit coupling, which would split Pt 5d."], "caution": "Some of these results are doubtful; see the notes after them.", "structure": {"cell": {"a": 4.288, "c": 10.49}, "sites": [["Sr", "2g", 0, 0.5, 0.248], ["Pt", "1a", 0, 0, 0], ["Pt", "2g", 0, 0.5, 0.6342], ["Cu", "1b", 0.5, 0.5, 0], ["Zn", "1c", 0.5, 0.5, 0.5], ["Zn", "1d", 0, 0, 0.5], ["Zn", "2g", 0, 0.5, 0.8752]], "relaxed_in": "r²SCAN", "starting_structure": "a calculated one from the Alexandria database"}, "values": {"filled_shells": {"Pt 5d": {"electrons_per_atom": 9.5, "centre_eV": -3.14, "lower_mark_eV": -4.9, "upper_mark_eV": -2.2}, "Cu 3d": {"electrons_per_atom": 9.8, "centre_eV": -2.97, "lower_mark_eV": -3.9, "upper_mark_eV": -2.4}, "Zn 3d": {"electrons_per_atom": 10.0, "centre_eV": -7.35, "lower_mark_eV": -7.6, "upper_mark_eV": -6.9}}, "states_at_the_fermi_level_per_eV_per_atom": 0.35, "mean_states_per_eV_per_atom_in_ranges_from_the_fermi_level": {"−1.5 to 0 eV": 0.31, "−0.3 to 0 eV": 0.32, "0 to 0.3 eV": 0.37, "0 to 1.5 eV": 0.46}, "shares_at_the_fermi_level_percent": {"Sr 4d": 22, "Pt 5d": 17, "Cu 3d": 2, "Zn 3d": 1, "the rest": 58}, "states_at_the_fermi_level_per_eV_per_atom_of_its_element": {"Sr 4d": 0.39, "Pt 5d": 0.2, "Cu 3d": 0.076, "Zn 3d": 0.008}}, "ground_state": {"method": "r²SCAN", "program": "our DFT code", "energy_above_hull_meV_per_atom": 25, "magnetic_order": "none"}, "notes_on_the_results": {"notes": ["Within 1.5 eV of the Fermi level the density of states, per eV and atom and averaged over about 0.1 eV, is highest (0.56) at +1.35 eV. Within 1.5 eV of the Fermi level it is lowest (0.23) at −0.50 eV.", "The rest of the states lies in shells that aren't named, such as most elements' outer s, or in no orbital, as between the atoms. At the Fermi level it is so large that the named shells are a poor description. Most metals' empty p shells aren't projected on, so their neighbours' counts and shares take in part of that weight."]}, "run_times": {"this_property": ["Our DFT code, r²SCAN single point with density of states, 2 runs (10 atoms, 256 k-points, 1,575-point k-mesh for the density of states): 23 to 38 s each on 16 vCPUs (AMD EPYC).", "Of these, the runs added for the analysis of the shells (methods run: r²SCAN) used 6.1 vCPU-minutes.", "Of these, the runs added for the analysis of the Fermi level (methods run: r²SCAN) used 10 vCPU-minutes.", "A calculation may also rest on runs that weren't added for it."]}}